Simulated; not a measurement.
{"formula": "Ca7Y", "space_group": "Fm-3m", "property": "orbital make-up of the electronic states", "method": {"name": "r²SCAN, with Löwdin's projections of the states", "program": "our DFT code", "known_error": "In our tests on 61 crystals, our DFT code and VASP agreed within 0.05 eV on a centre and 1 point on a share nine times in ten, but another choice of orbitals often changes a share by 10 to 60% of itself, and typically moves a centre by 0.1 eV, or by 0.3 for an early metal's d and 0.7 for a metal's p."}, "notes": ["Our DFT code projects the states on free atoms' orbitals, made orthogonal by Löwdin's method, and our own script averages over energy, so counts and shares are approximate.", "A shell's centre is the mean energy of the middle 80% of its filled states, over all its element's atoms, and its marks are the means around their 10% and 90% points. Its count includes its share of the bonds, so a formally empty shell has one too.", "Energies are from the Fermi level, and states are counted down to −17 eV. A shell may have gaps between its marks, so its centre is a mean and needn't be a level. Weight in a distant band can pull a mark far out, and the centre too.", "Densities of states are of both spins, and are converged to about 5%, except beside narrow peaks and in dips. Those at the Fermi level are averaged over about 0.1 eV, so beside a steep edge they take in its tail.", "The rest of the states lies in shells that aren't named, such as most elements' outer s, or in no orbital, as between the atoms. Most metals' empty p shells aren't projected on, so their neighbours' counts and shares take in part of that weight.", "The empty d shell of Ca is projected on for the shares, and not for the counts.", "The d shells of Ca and Y are wide enough to take in part of the neighbours' states, so their weight in the filled states and at the Fermi level can be too high.", "The remaining notes are on the crystal's structure and ground state.", "r²SCAN can give a metal moments that are too large, or that the real one lacks, and can choose the wrong order."], "caution": "The crystal's structure or ground state is in some doubt; see the notes after the results.", "values": {"filled_shells": {"Y 4d": {"electrons_per_atom": 2.3, "centre_eV": -0.63, "lower_mark_eV": -1.5, "upper_mark_eV": -0.1}}, "states_at_the_fermi_level_per_eV_per_atom": 0.68, "mean_states_per_eV_per_atom_in_ranges_from_the_fermi_level": {"−1.5 to 0 eV": 0.85, "−0.3 to 0 eV": 1.1, "0 to 0.3 eV": 1.07, "0 to 1.5 eV": 1.48}, "shares_at_the_fermi_level_percent": {"Ca 3d": 57, "Y 4d": 22, "the rest": 21}, "states_at_the_fermi_level_per_eV_per_atom_of_its_element": {"Ca 3d": 0.44, "Y 4d": 1.2}}, "structure": {"cell": {"a": 10.993}, "sites": [["Ca", "4a", 0, 0, 0], ["Ca", "24d", 0, 0.25, 0.25], ["Y", "4b", 0.5, 0.5, 0.5]], "relaxed_in": "r²SCAN", "starting_structure": "a calculated one from the Alexandria database"}, "ground_state": {"method": "r²SCAN", "program": "our DFT code", "energy_above_hull_meV_per_atom": 53, "magnetic_order": "antiferromagnetic"}, "notes_on_the_results": {"notes": ["Within 1.5 eV of the Fermi level the density of states, per eV and atom and averaged over about 0.1 eV, is highest (2.05) at the upper end of that range. Within 1.5 eV of the Fermi level it is lowest (0.58) at the lower end of that range.", "The remaining notes are on the crystal's structure and ground state.", "In its magnetic order, a distortion strains the crystal by up to 0.7% and shifts atoms by up to 0.02 Å, which is averaged out in the structure that is given."]}, "run_times": {"this_property": ["Our DFT code, r²SCAN single point with density of states, 2 runs (32 atoms, 6×6×6 k-mesh, 10×10×10 k-mesh for the density of states, spin-polarised): 24 to 34 min each on 32 vCPUs (Intel Xeon).", "Of these, the runs added for the analysis of the shells (methods run: r²SCAN) used 13 vCPU-hours.", "Of these, the runs added for the analysis of the Fermi level (methods run: r²SCAN) used 18 vCPU-hours.", "A calculation may also rest on runs that weren't added for it."]}}